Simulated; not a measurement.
{"formula": "Ra3SrS4", "space_group": "Cmmm", "property": "electric field gradients and quadrupole couplings", "method": {"name": "r²SCAN+rVV10", "program": "dft", "known_error": "In our tests on 74 crystals, 83 quadrupole couplings of various elements lay typically 10% from the measured ones, and within 25% four times in five, though small ones can be far off."}, "notes": ["The gradients are for atoms at rest. Vzz is the tensor's principal value of largest size. A coupling is the size of eQVzz/h, for the isotope's tabulated quadrupole moment Q (Stone, IAEA, INDC(NDS)-0833, 2021). A site's number counts its element's sites in the structure's order.", "We haven't compared a gradient at Ra1 and Ra2 with measurement, so the known error doesn't cover it.", "The values leave out spin–orbit coupling.", "The remaining notes are on the crystal's structure and ground state.", "Nearly all the compounds of Ra from which the hull is built are copies of like elements' compounds, so a missing competing phase is likelier than usual.", "The gap in r²SCAN+rVV10 is typically 20 to 30% too narrow, by our tests.", "With spin–orbit coupling a gap in r²SCAN+rVV10 is usually too narrow, so it needn't be nearer the real one than the gap without."], "caution": "Some of these results are doubtful; see the notes after them.", "values": {"sites": {"Ra1": {"Vzz_1e21_V_per_m2": -5.01, "asymmetry": 0.66}, "Ra2": {"Vzz_1e21_V_per_m2": -7.56, "asymmetry": 0.94}, "Sr": {"Vzz_1e21_V_per_m2": 0.96, "asymmetry": 0.12, "isotope": "87Sr", "quadrupole_coupling_size_MHz": 7.11, "highest_NQR_line_MHz": 1.18}, "S1": {"Vzz_1e21_V_per_m2": -2.05, "asymmetry": 0.08, "Vzz_axis": "along b (towards a neighbouring Ra)", "isotope": "33S", "quadrupole_coupling_size_MHz": 3.45, "highest_NQR_line_MHz": 1.73}, "S2": {"Vzz_1e21_V_per_m2": 2.02, "asymmetry": 0.03, "Vzz_axis": "along b (along its bonds to Ra and Sr)", "isotope": "33S", "quadrupole_coupling_size_MHz": 3.39, "highest_NQR_line_MHz": 1.7}}}, "structure": {"cell": {"a": 9.138, "b": 12.9, "c": 4.559}, "sites": [["Ra", "2a", 0, 0, 0], ["Ra", "4f", 0.25, 0.25, 0.5], ["Sr", "2b", 0.5, 0, 0], ["S", "4h", 0.2636, 0, 0.5], ["S", "4i", 0, 0.2578, 0]], "relaxed_in": "r²SCAN+rVV10", "starting_structure": "a guess, made by putting other elements into another crystal's structure, with its cell estimated from like compounds, by learned potentials and a fit to DFT's volumes"}, "ground_state": {"method": "r²SCAN+rVV10", "program": "dft", "energy_above_hull_meV_per_atom": 33, "magnetic_order": "none"}, "notes_on_the_results": {"notes": ["By Löwdin's projections, S1's p orbital along the axis of Vzz holds 1.62 electrons, and the two across it 1.61 each on average; S2's p orbital along the axis of Vzz holds 1.60 electrons, and the two across it 1.62 each on average. These counts move charge from anions to cations, so they compare only between sites with like neighbours, and to about 0.03 electron. In our tests an imbalance of under 0.2 electron followed the gradient poorly.", "Where the asymmetry is near 1, Vzz's sign and axis say little."]}, "run_times": {"this_property": ["r²SCAN+rVV10 single point with electric field gradients (8 atoms, 128 k-points): 31 s on 4 vCPUs (Intel Xeon).", "r²SCAN+rVV10 single point (8 atoms, 128 k-points): 43 s on 4 vCPUs (Intel Xeon).", "Together these used 4.9 vCPU-minutes."]}}